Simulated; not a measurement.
{"series": "On surfaces of HfO₂ that end in a halide, HI hands one I to a metal atom, and leaves with one of the surface's halogen atoms", "what_changes": "the face or the site", "about": "These values are gathered from the members' own records, and the series may have further members that aren't given here. A pair of members is compared in the methods that have both. The methods disagree on it if two put it in opposite orders, each by more than any stated margin, and it's otherwise too close to tell if one is within that margin. Signs are counted likewise. A percentage is null where the mean size is within the margin. Agreement between methods doesn't show that they're right.", "quantities": [{"quantity": "the largest rise on the whole way from the reactants to the products, any desorption included, in eV", "methods_and_checks": ["A model of a step in thermal atomic layer etching. Materials and reagents are varied systematically, so this pair needn't be a known or workable etch. A star marks what is bound to the surface. Each gas is the one written molecule, though some would condense or form dimers, as those of Al and Ga do strongly. Plane-wave PAW DFT on slabs in the DFT code, with no zero-point terms. A learned potential proposed the structures, r²SCAN+rVV10 converged them, and any other method is a single point on those. This sort missed our check against the temperatures at which chlorosilanes begin to exchange Cl for F on fluoride powders, which tests only an order. Over 14 cases, the path's highest point over the free reagent in r²SCAN+rVV10 put 16 of 22 like pairs (73%) in the measured order, where the mark was 75% and chance gives 50%. No other reagent or sort of surface was tested. Si(CH₃)₄, which doesn't react, lay above SiCl₄ on 5 of the 5 fluorides that have both values, where the mark was 5 of 6. No single step's measured barrier was found. RPBE has no dispersion term, so can put a state that dispersion binds, as it does a large adsorbed molecule, far too high. The methods' agreement is therefore also counted without it. A search with twice the effort and another seed led DFT to a highest saddle or a product over 0.1 eV lower in 8 of 28 repeated cases (by up to 1.19 eV), and to another sort of outcome in 3. On bare oxides alone, it found a lower one in 4 of 7. "], "members": [{"member": "amorphous HfO₂ with 6.7 F per nm²", "note": "F* + HI → I* + HF. H goes to a bridging F that isn't bonded to that Hf atom. In r²SCAN+rVV10 this path's own products lie 0.2 eV above the saddle. Only a part of the step has a saddle, so this path may rise further. The whole face can rebuild to a lower form. Its starting surface lies 0.2 eV above its lowest form. In r²SCAN+rVV10 it is the leaving molecule's desorption (with any later settling of the surface), after the exchange, from the most strongly bound state that a separate search found, into which no path was calculated. Along the path alone it's 0.89 eV. Its own record lists a doubt.", "r²SCAN+rVV10": 1.03, "HSE06-D3(BJ)": 0.94, "rev-vdW-DF2": 0.87, "RPBE": 0.54, "ωB97M-V": 0.9}, {"member": "chlorinated monoclinic HfO₂(-111), with 9.2 Cl per nm²", "note": "Cl* + HI → I* + HCl. H goes to a terminal Cl that isn't bonded to that Hf atom. A learned potential found a lower route with no saddle. In r²SCAN+rVV10 this path's own products lie 0.4 eV above the saddle. It's on the prepared surface, which can rebuild to a lower form. Its path ends far above the lowest product."}, {"member": "fluorinated monoclinic HfO₂(-111), with 18.3 F per nm²", "note": "F* + HI → I* + HF. H goes to a terminal F of the same Hf atom. In r²SCAN+rVV10 another proposed path, which wasn't followed, has a saddle 0.2 eV lower. It's on the prepared surface, which can rebuild to a lower form. Its own record lists a doubt. ", "r²SCAN+rVV10": 1.03, "HSE06-D3(BJ)": 0.89, "rev-vdW-DF2": 1.06, "RPBE": 1.63, "ωB97M-V": 1.0}], "agreement": {"margin": 0.03, "all methods but RPBE": {"on_each_member's_sign": {"agree": 2, "disagree": 0}, "on_each_pair's_order": {"agree": 0, "disagree": 1}}, "all methods": {"on_each_member's_sign": {"agree": 2, "disagree": 0}, "on_each_pair's_order": {"agree": 0, "disagree": 1}}, "HSE06-D3(BJ) against r²SCAN+rVV10": {"on_each_member's_sign": {"agree": 2, "disagree": 0}, "on_each_pair's_order": {"agree": 0, "disagree": 0, "too_close_to_tell": 1}, "mean_difference": -0.115, "mean_absolute_difference_as_percent_of_the_mean_size": 11.2, "mean_absolute_difference_in_changes_between_members_as_percent_of_their_mean_size": null}, "rev-vdW-DF2 against r²SCAN+rVV10": {"on_each_member's_sign": {"agree": 2, "disagree": 0}, "on_each_pair's_order": {"agree": 0, "disagree": 0, "too_close_to_tell": 1}, "mean_difference": -0.065, "mean_absolute_difference_as_percent_of_the_mean_size": 9.2, "mean_absolute_difference_in_changes_between_members_as_percent_of_their_mean_size": null}, "ωB97M-V against r²SCAN+rVV10": {"on_each_member's_sign": {"agree": 2, "disagree": 0}, "on_each_pair's_order": {"agree": 0, "disagree": 0, "too_close_to_tell": 1}, "mean_difference": -0.08, "mean_absolute_difference_as_percent_of_the_mean_size": 7.8, "mean_absolute_difference_in_changes_between_members_as_percent_of_their_mean_size": null}, "RPBE against r²SCAN+rVV10": {"on_each_member's_sign": {"agree": 2, "disagree": 0}, "on_each_pair's_order": {"agree": 0, "disagree": 0, "too_close_to_tell": 1}, "mean_difference": 0.055, "mean_absolute_difference_as_percent_of_the_mean_size": 52.9, "mean_absolute_difference_in_changes_between_members_as_percent_of_their_mean_size": null}}}, {"quantity": "the adsorption energy, in eV", "methods_and_checks": ["A model of a step in thermal atomic layer etching. Materials and reagents are varied systematically, so this pair needn't be a known or workable etch. A star marks what is bound to the surface. Each gas is the one written molecule, though some would condense or form dimers, as those of Al and Ga do strongly. Plane-wave PAW DFT on slabs in the DFT code, with no zero-point terms. A learned potential proposed the structures, r²SCAN+rVV10 converged them, and any other method is a single point on those. This sort missed our check against the temperatures at which chlorosilanes begin to exchange Cl for F on fluoride powders, which tests only an order. Over 14 cases, the path's highest point over the free reagent in r²SCAN+rVV10 put 16 of 22 like pairs (73%) in the measured order, where the mark was 75% and chance gives 50%. No other reagent or sort of surface was tested. Si(CH₃)₄, which doesn't react, lay above SiCl₄ on 5 of the 5 fluorides that have both values, where the mark was 5 of 6. No single step's measured barrier was found. RPBE has no dispersion term, so can put a state that dispersion binds, as it does a large adsorbed molecule, far too high. The methods' agreement is therefore also counted without it. A search with twice the effort and another seed led DFT to a highest saddle or a product over 0.1 eV lower in 8 of 28 repeated cases (by up to 1.19 eV), and to another sort of outcome in 3. On bare oxides alone, it found a lower one in 4 of 7. "], "members": [{"member": "amorphous HfO₂ with 6.7 F per nm²", "note": "F* + HI → I* + HF. The whole face can rebuild to a lower form. Its starting surface lies 0.2 eV above its lowest form. Its own record lists a doubt.", "r²SCAN+rVV10": -0.61, "HSE06-D3(BJ)": -0.72, "rev-vdW-DF2": -0.5, "RPBE": 0.07, "ωB97M-V": -0.64}, {"member": "chlorinated monoclinic HfO₂(-111), with 9.2 Cl per nm²", "note": "Cl* + HI → I* + HCl. It's on the prepared surface, which can rebuild to a lower form. Its own record lists a doubt.", "r²SCAN+rVV10": -0.26, "HSE06-D3(BJ)": -0.37, "rev-vdW-DF2": -0.24, "RPBE": 0.08, "ωB97M-V": -0.27}, {"member": "fluorinated monoclinic HfO₂(-111), with 18.3 F per nm²", "note": "F* + HI → I* + HF. It's on the prepared surface, which can rebuild to a lower form. Its own record lists a doubt.", "r²SCAN+rVV10": -0.38, "HSE06-D3(BJ)": -0.46, "rev-vdW-DF2": -0.27, "RPBE": 0.28, "ωB97M-V": -0.41}], "agreement": {"margin": 0.03, "all methods but RPBE": {"on_each_member's_sign": {"agree": 3, "disagree": 0}, "on_each_pair's_order": {"agree": 2, "disagree": 0, "too_close_to_tell": 1}}, "all methods": {"on_each_member's_sign": {"agree": 0, "disagree": 3}, "on_each_pair's_order": {"agree": 1, "disagree": 1, "too_close_to_tell": 1}}, "HSE06-D3(BJ) against r²SCAN+rVV10": {"on_each_member's_sign": {"agree": 3, "disagree": 0}, "on_each_pair's_order": {"agree": 3, "disagree": 0}, "mean_difference": -0.1, "mean_absolute_difference_as_percent_of_the_mean_size": 24.0, "mean_absolute_difference_in_changes_between_members_as_percent_of_their_mean_size": 8.6}, "rev-vdW-DF2 against r²SCAN+rVV10": {"on_each_member's_sign": {"agree": 3, "disagree": 0}, "on_each_pair's_order": {"agree": 2, "disagree": 0, "too_close_to_tell": 1}, "mean_difference": 0.08, "mean_absolute_difference_as_percent_of_the_mean_size": 19.2, "mean_absolute_difference_in_changes_between_members_as_percent_of_their_mean_size": 25.7}, "ωB97M-V against r²SCAN+rVV10": {"on_each_member's_sign": {"agree": 3, "disagree": 0}, "on_each_pair's_order": {"agree": 3, "disagree": 0}, "mean_difference": -0.0233, "mean_absolute_difference_as_percent_of_the_mean_size": 5.6, "mean_absolute_difference_in_changes_between_members_as_percent_of_their_mean_size": 5.7}, "RPBE against r²SCAN+rVV10": {"on_each_member's_sign": {"agree": 0, "disagree": 3}, "on_each_pair's_order": {"agree": 1, "disagree": 1, "too_close_to_tell": 1}, "mean_difference": 0.56, "mean_absolute_difference_as_percent_of_the_mean_size": 134.4, "mean_absolute_difference_in_changes_between_members_as_percent_of_their_mean_size": 97.1}}}, {"quantity": "the reaction energy, in eV", "methods_and_checks": ["A model of a step in thermal atomic layer etching. Materials and reagents are varied systematically, so this pair needn't be a known or workable etch. A star marks what is bound to the surface. Each gas is the one written molecule, though some would condense or form dimers, as those of Al and Ga do strongly. Plane-wave PAW DFT on slabs in the DFT code, with no zero-point terms. A learned potential proposed the structures, r²SCAN+rVV10 converged them, and any other method is a single point on those. This sort missed our check against the temperatures at which chlorosilanes begin to exchange Cl for F on fluoride powders, which tests only an order. Over 14 cases, the path's highest point over the free reagent in r²SCAN+rVV10 put 16 of 22 like pairs (73%) in the measured order, where the mark was 75% and chance gives 50%. No other reagent or sort of surface was tested. Si(CH₃)₄, which doesn't react, lay above SiCl₄ on 5 of the 5 fluorides that have both values, where the mark was 5 of 6. No single step's measured barrier was found. RPBE has no dispersion term, so can put a state that dispersion binds, as it does a large adsorbed molecule, far too high. The methods' agreement is therefore also counted without it. A search with twice the effort and another seed led DFT to a highest saddle or a product over 0.1 eV lower in 8 of 28 repeated cases (by up to 1.19 eV), and to another sort of outcome in 3. On bare oxides alone, it found a lower one in 4 of 7. "], "members": [{"member": "amorphous HfO₂ with 6.7 F per nm²", "note": "F* + HI → I* + HF. The whole face can rebuild to a lower form. The surfaces before and after are each in the lowest form that was found with the ligand on that atom, and not the path's own. Any moves count from a rebuilt surface, 0.21 eV below the prepared one in r²SCAN+rVV10, in which the Hf atom has 5 F and 1 O as neighbours. An O and an F beside that atom have traded sites. Its own record lists a doubt.", "r²SCAN+rVV10": 0.29, "rev-vdW-DF2": 0.28, "RPBE": 0.39, "HSE06-D3(BJ)": -0.03, "ωB97M-V": 0.26}, {"member": "chlorinated monoclinic HfO₂(-111), with 9.2 Cl per nm²", "note": "No reliable value was found."}, {"member": "fluorinated monoclinic HfO₂(-111), with 18.3 F per nm²", "note": "F* + HI → I* + HF. It's on the prepared surface, which can rebuild to a lower form. Its own record lists a doubt.", "r²SCAN+rVV10": 0.66, "HSE06-D3(BJ)": 0.38, "rev-vdW-DF2": 0.65, "RPBE": 0.86, "ωB97M-V": 0.6}], "agreement": {"margin": 0.03, "all methods but RPBE": {"on_each_member's_sign": {"agree": 1, "disagree": 0, "too_close_to_tell": 1}, "on_each_pair's_order": {"agree": 1, "disagree": 0}}, "all methods": {"on_each_member's_sign": {"agree": 1, "disagree": 0, "too_close_to_tell": 1}, "on_each_pair's_order": {"agree": 1, "disagree": 0}}, "rev-vdW-DF2 against r²SCAN+rVV10": {"on_each_member's_sign": {"agree": 2, "disagree": 0}, "on_each_pair's_order": {"agree": 1, "disagree": 0}, "mean_difference": -0.01, "mean_absolute_difference_as_percent_of_the_mean_size": 2.1, "mean_absolute_difference_in_changes_between_members_as_percent_of_their_mean_size": 0.0}, "HSE06-D3(BJ) against r²SCAN+rVV10": {"on_each_member's_sign": {"agree": 1, "disagree": 0, "too_close_to_tell": 1}, "on_each_pair's_order": {"agree": 1, "disagree": 0}, "mean_difference": -0.3, "mean_absolute_difference_as_percent_of_the_mean_size": 63.2, "mean_absolute_difference_in_changes_between_members_as_percent_of_their_mean_size": 10.8}, "ωB97M-V against r²SCAN+rVV10": {"on_each_member's_sign": {"agree": 2, "disagree": 0}, "on_each_pair's_order": {"agree": 1, "disagree": 0}, "mean_difference": -0.045, "mean_absolute_difference_as_percent_of_the_mean_size": 9.5, "mean_absolute_difference_in_changes_between_members_as_percent_of_their_mean_size": 8.1}, "RPBE against r²SCAN+rVV10": {"on_each_member's_sign": {"agree": 2, "disagree": 0}, "on_each_pair's_order": {"agree": 1, "disagree": 0}, "mean_difference": 0.15, "mean_absolute_difference_as_percent_of_the_mean_size": 31.6, "mean_absolute_difference_in_changes_between_members_as_percent_of_their_mean_size": 27.0}}}]}